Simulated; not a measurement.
{"formula": "ZnV2O6", "space_group": "Pbcn", "property": "Bader charges", "method": {"name": "r²SCAN, with Bader's analysis of the density", "program": "our DFT code", "known_error": "In our tests on over 100 crystals, our DFT code's and VASP's mean charges of an element differed by 0.01 e in the median, and by about 0.3 e at most, in perchlorates, where our DFT code's match a calculation with all the electrons."}, "notes": ["Sites are numbered by element in the order of the structure's list, and are given only where an element's atoms differ by 0.05 e or more.", "A Bader charge is not an oxidation state: in a salt it's usually smaller, and in an alloy it also counts how the atoms share the space.", "Our own script averages the atoms' charges, and gives any maximum of the density on a bond between two like atoms of a non-metal or metalloid to those atoms.", "The remaining notes are on the crystal's structure and ground state.", "In our tests on thirteen oxides of pentavalent V, the gap in r²SCAN was from 13% narrower than the measured one to 30% wider, and more often wider."], "caution": "The crystal's structure or ground state is in some doubt; see the notes after the results.", "values": {"mean_charges_e": {"Zn": 1.47, "V": 2.34, "O": -1.02}, "charges_of_unlike_sites_e": {"O1": -0.96, "O2": -1.06, "O3": -1.06}, "mean_basin_volumes_Å3": {"Zn": 8.5, "V": 6.4, "O": 11.5}}, "structure": {"cell": {"a": 13.515, "b": 5.589, "c": 4.778}, "sites": [["Zn", "4c", 0, 0.188, 0.25], ["V", "8d", 0.1627, 0.3158, 0.7464], ["O", "8d", 0.0837, 0.1247, 0.5988], ["O", "8d", 0.0984, 0.3997, 0.0516], ["O", "8d", 0.2467, 0.3644, 0.4046]], "relaxed_in": "r²SCAN", "starting_structure": "a calculated one from the Materials Cloud three-dimensional crystals database, as copied in the data set Massive Atomic Diversity"}, "ground_state": {"method": "r²SCAN", "program": "our DFT code", "energy_above_hull_meV_per_atom": 10, "magnetic_order": "none"}, "notes_on_the_results": {"notes": ["The remaining notes are on the crystal's structure and ground state.", "Another structure of this formula, one from the Materials Project in space group C2/m, lies 6 meV per atom below the crystal."]}, "run_times": {"this_property": ["Our DFT code, r²SCAN single point with Bader charges (36 atoms, 100 k-points): 17 s on 16 vCPUs (AMD EPYC)."]}}